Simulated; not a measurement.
{"formula": "C12H18N2O4", "space_group": "P2_1", "property": "relaxed structure and formation energy", "method": {"name": "r²SCAN+rVV10", "program": "dft", "known_error": "On molecular and organic crystals with hydrogen in our tests, none with a Hubbard U, it put 14 formation energies 0.1 eV per atom below their measured enthalpies, and made volumes 5% too small, on average. Its competing phases and elements may have used any of our builds. Put on one zero, their energies agreed within 0.13 meV per atom in nine of ten, but about one magnetic run in fifty ended in another state."}, "notes": ["The hull is built from a list of measured and predicted phases of these elements, in the same method. Most of those were relaxed by a learned potential and then loosely by DFT, which in a few left the potential's cell as it was.", "The formation energy leaves out zero-point energy, which matters with so much hydrogen.", "The cohesive energy is relative to free atoms, and not to free molecules.", "An organic compound can lie far above the hull and still keep, since its bonds change only over high barriers.", "The groups are judged by their atoms' distances, and leave out bonds to metals.", "A label such as C1 counts that element's sites, in the structure's order.", "The formation energy is relative to graphite, H₂ molecules, O₂ molecules and N₂ molecules.", "In a crystal of molecules, the gap in r²SCAN+rVV10 was typically 35 to 45% narrower than by G₀W₀ in our tests."], "values": {"formation_energy_eV_per_atom": -0.251, "energy_above_hull_meV_per_atom": 225, "cohesive_energy_eV_per_atom": 4.57, "band_gap_eV": 4.41, "gap_is_direct": false, "least_direct_gap_eV": 4.45, "density_g_per_cm3": 1.44, "volume_Å3_per_atom": 8.14, "magnetic_order": "none", "covalent_groups_of_non_metals_per_formula_unit": {"C12H18N2O4": 1}, "dimensions_of_bonding": 0, "is_polar": true, "nearest_neighbours_Å": {"C–H": 1.08, "C–O": 1.21, "C–N": 1.39, "N–N": 1.4}, "neighbours": {"C1 and C8": "3 H at 1.09 Å and 1 C at 1.52 Å", "C2 and C6": "2 H at 1.09 Å (108 to 109° apart) and 2 C at 1.50 to 1.53 Å (C–C–C 105°)", "C3 and C12": "1 O at 1.21 Å, 1 N at 1.39 Å and 1 C at 1.50 to 1.51 Å", "C4": "1 H at 1.10 Å and 3 C at 1.52 Å", "C5 and C9": "2 H at 1.09 to 1.10 Å (108 to 109° apart), 1 O at 1.42 Å and 1 C at 1.51 Å (O–C–C 112°)", "C7": "1 H at 1.11 Å, 2 O at 1.41 Å and 1 C at 1.52 Å", "C10 and C11": "1 H at 1.08 Å, 2 C at 1.47 to 1.51 Å and 1 N at 1.49 Å", "H1, H2, H3, H4, H5, H6, H7, H8, H9, H10, H11, H12, H13, H14, H15, H16, H17 and H18": "1 C at 1.08 to 1.11 Å", "O1 and O3": "1 C at 1.21 Å", "O2 and O4": "2 C at 1.41 to 1.42 Å (114 to 115° apart)", "N1": "2 C at 1.39 Å and 1 N at 1.40 Å", "N2": "1 N at 1.40 Å and 2 C at 1.49 Å"}, "lowest_mixture_of_other_formulas": [{"formula": "NH3·H2O", "space_group": "Pbca", "share_of_atoms": 0.389, "formation_energy_eV_per_atom": -0.675}, {"formula": "C", "share_of_atoms": 0.306}, {"formula": "H2O", "space_group": "R-3", "share_of_atoms": 0.167, "formation_energy_eV_per_atom": -1.067, "structure_is_from": "the Materials Project"}, {"formula": "CH4", "space_group": "I-43m", "share_of_atoms": 0.139, "formation_energy_eV_per_atom": -0.258, "structure_is_from": "the Materials Project"}], "energy_above_that_mixture_meV_per_atom": 225}, "structure": {"cell": {"a": 5.985, "b": 7.62, "c": 13.125, "beta": 101.73}, "sites": [["C", "2a", 0.0708, 0, 0.0916], ["C", "2a", 0.0481, 0.1049, 0.4134], ["C", "2a", 0.0945, 0.1035, 0.5303], ["C", "2a", 0.1529, 0.5999, 0.9402], ["C", "2a", 0.235, 0.432, 0.2093], ["C", "2a", 0.2596, 0.0236, 0.3841], ["C", "2a", 0.2911, 0.535, 0.0437], ["C", "2a", 0.2964, 0.5852, 0.857], ["C", "2a", 0.3497, 0.0896, 0.8439], ["C", "2a", 0.406, 0.1233, 0.7388], ["C", "2a", 0.3911, 0.5423, 0.2888], ["C", "2a", 0.4006, 0.9564, 0.4849], ["H", "2a", 0.0415, 0.8594, 0.0992], ["H", "2a", 0.0126, 0.2392, 0.3862], ["H", "2a", 0.1057, 0.5265, 0.6133], ["H", "2a", 0.1628, 0.0463, 0.1672], ["H", "2a", 0.0867, 0.3899, 0.2397], ["H", "2a", 0.1814, 0.0168, 0.0359], ["H", "2a", 0.1159, 0.7386, 0.9513], ["H", "2a", 0.1927, 0.1567, 0.8508], ["H", "2a", 0.222, 0.915, 0.3293], ["H", "2a", 0.2094, 0.6456, 0.7843], ["H", "2a", 0.3259, 0.3153, 0.1907], ["H", "2a", 0.3228, 0.9487, 0.8533], ["H", "2a", 0.3135, 0.6109, 0.345], ["H", "2a", 0.33, 0.4477, 0.8418], ["H", "2a", 0.352, 0.2472, 0.7013], ["H", "2a", 0.363, 0.1205, 0.3532], ["H", "2a", 0.359, 0.4019, 0.0357], ["H", "2a", 0.4609, 0.6495, 0.8817], ["O", "2a", 0.0198, 0.6671, 0.4126], ["O", "2a", 0.1475, 0.5287, 0.1169], ["O", "2a", 0.4237, 0.3724, 0.5019], ["O", "2a", 0.4762, 0.6519, 0.0735], ["N", "2a", 0.2962, 0.012, 0.5644], ["N", "2a", 0.378, 0.9675, 0.6689]], "relaxed_in": "r²SCAN+rVV10", "before_relaxation": {"source": "a measured one from the Crystallography Open Database", "space_group": "P2_1", "cell": {"a": 6.145, "b": 7.834, "c": 13.08, "beta": 100.25}, "sites": [["C", "2a", 0.0429, 0, 0.0876], ["C", "2a", 0.0614, 0.0963, 0.4146], ["C", "2a", 0.103, 0.0916, 0.5313], ["C", "2a", 0.178, 0.5909, 0.9427], ["C", "2a", 0.2456, 0.4324, 0.213], ["C", "2a", 0.2665, 0.0152, 0.3838], ["C", "2a", 0.3069, 0.526, 0.0452], ["C", "2a", 0.3177, 0.5705, 0.8577], ["C", "2a", 0.3438, 0.0745, 0.8449], ["C", "2a", 0.3997, 0.1119, 0.7394], ["C", "2a", 0.4, 0.5381, 0.2901], ["C", "2a", 0.4017, 0.9504, 0.4835], ["H", "2a", 0.018, 0.8766, 0.09], ["H", "2a", 0.0427, 0.2153, 0.3891], ["H", "2a", 0.0731, 0.5306, 0.6143], ["H", "2a", 0.1164, 0.0399, 0.1561], ["H", "2a", 0.1191, 0.3947, 0.2448], ["H", "2a", 0.1364, 0.025, 0.0361], ["H", "2a", 0.1483, 0.7153, 0.9504], ["H", "2a", 0.2002, 0.1281, 0.85], ["H", "2a", 0.2243, 0.9201, 0.3344], ["H", "2a", 0.2408, 0.6233, 0.7933], ["H", "2a", 0.3242, 0.3293, 0.1951], ["H", "2a", 0.3281, 0.9497, 0.8528], ["H", "2a", 0.3308, 0.6049, 0.3411], ["H", "2a", 0.3406, 0.4489, 0.8457], ["H", "2a", 0.348, 0.2238, 0.707], ["H", "2a", 0.3508, 0.1006, 0.351], ["H", "2a", 0.3604, 0.4073, 0.0364], ["H", "2a", 0.4611, 0.6264, 0.8796], ["O", "2a", 0.012, 0.6518, 0.4107], ["O", "2a", 0.165, 0.527, 0.1201], ["O", "2a", 0.4296, 0.3665, 0.5044], ["O", "2a", 0.4898, 0.6372, 0.0729], ["N", "2a", 0.2995, 0.0054, 0.5638], ["N", "2a", 0.3783, 0.96, 0.6692]]}}, "measured": ["Measured at 153 K: a = 6.145 Å, b = 7.834 Å, c = 13.080 Å and β = 100.25° (Tripathi et al., Acta Crystallographica C, 2005; COD 2015149). The relaxed volume is 5.4% smaller. In the measured cell, the relaxed fractional coordinates put every atom but H within 0.19 Å of its measured place, and every H within 0.31 Å. A measured place of H is often rough, above all where it was found with X-rays, which hardly see H and put it too near the atom that it is bonded to."], "notes_on_the_results": {"notes": ["DFT reaches this structure both by itself and after a learned potential has taken the relaxation's first steps. No distortion of lower symmetry was looked for, except any that an order of spins or orbitals brings, so the crystal may be unstable against one.", "Its volume ends 5% smaller than in the measured structure from which it began. The calculation leaves out thermal and zero-point expansion.", "The strongest bonds, judged by their lengths, form separate C₁₂H₁₈O₄N₂ groups, and the shortest contact between those is H–H at 2.15 Å. Between atoms other than H it is C–O at 2.92 Å.", "Another structure of this formula, a measured one (COD 2210806) in space group C2/c, made of separate C₆H₉O₂N molecules, lies 65 meV per atom below the crystal. That structure has a formation energy of −0.316 eV per atom and 8.7 Å³ per atom, and is listed with 72 atoms in its primitive cell. On its own mesh of k-points, that structure's gap is 3.1 eV in r²SCAN+rVV10.", "No moments survive from a start with parallel spins.", "The band gap is indirect, from the zone-boundary point k = (0, 0, 0.5) to the zone-boundary point k = (0.5, 0, 0). The least direct gap lies at a point near k = (0.14, 0, 0.36). Here k is in the reciprocal axes of the conventional cell."]}, "run_times": {"relaxation_and_ground_state": ["The learned potential PET-MAD, first guess at the structure, which DFT may not use (72 atoms): 24 s on 4 vCPUs (Intel Xeon).", "r²SCAN+rVV10 single point, 2 runs (72 atoms, 16 k-points, spin-polarised): 23 to 24 s each on 16 vCPUs (Intel Xeon).", "r²SCAN+rVV10 relaxation, 3 runs (72 atoms): from 33 s (72 k-points, 2 steps) to 41 s (16 k-points, 14 steps) on 16 vCPUs (Intel Xeon), summing to 1.9 min.", "r²SCAN+rVV10 single point with band energies, 2 runs (72 atoms, 24 k-points): 27 s (bands at 27 k-points) and 50 s (bands at 56 k-points) on 16 vCPUs (Intel Xeon).", "Together these used 65 vCPU-minutes."]}}